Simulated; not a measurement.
{"formula": "Sr4CrRuO8", "space_group": "Cmmm", "property": "band gap", "method": {"name": "HSE06, without phonons or spin–orbit coupling", "program": "dft", "known_error": "In our tests on 44 magnetic insulators of 3d metals, HSE06 missed the measured gap, mostly an edge of absorption, by 0.7 eV on average, and was usually too wide."}, "notes": ["The least direct gap is taken within one spin.", "An atomic sphere holds only a third to three quarters of a 4d or 5d ion's spin.", "Coordinates of k are in the reciprocal axes of the conventional cell.", "The remaining notes are on the crystal's structure and ground state.", "r²SCAN+U can choose the wrong magnetic order, or give one to a crystal that really has none."], "caution": "Some of these results are doubtful; see the notes after them.", "values": {"band_gap_eV": 1.89, "gap_type": "indirect", "valence_top_at": "zone-boundary point k = (0.5, 0.5, 0.5)", "conduction_bottom_at": "zone-boundary point k = (0, 0, 0.5)", "least_direct_gap_eV": 1.95, "least_direct_gap_at": "zone-boundary point k = (0, 1, 0.5)", "sizes_of_the_largest_moments_within_atomic_spheres_μB": {"Cr": 2.31, "Ru": 1.53, "O": 0.13}}, "structure": {"cell": {"a": 5.452, "b": 12.643, "c": 5.449}, "sites": [["Sr", "4i", 0, 0.3531, 0], ["Sr", "4j", 0, 0.1448, 0.5], ["Cr", "2a", 0, 0, 0], ["Ru", "2c", 0.5, 0, 0.5], ["O", "4i", 0, 0.1599, 0], ["O", "4j", 0, 0.3409, 0.5], ["O", "8o", 0.2504, 0, 0.2515]], "relaxed_in": "r²SCAN+U (U = 1 eV on Cr)", "starting_structure": "a guess, made by putting other elements into another crystal's structure, and relaxing or resizing it with learned potentials"}, "ground_state": {"method": "r²SCAN+U", "program": "dft", "energy_above_hull_meV_per_atom": 0, "band_gap_eV": 0.87, "magnetic_order": "ferrimagnetic"}, "notes_on_the_results": {"notes": ["Both edges belong to the spin of the positive moments.", "HSE06 can hold up moments and open a false gap in a compound of a 4d or 5d metal that is really a metal, as many ruthenates and molybdates are.", "The remaining notes are on the crystal's structure and ground state.", "The ground state leaves out spin–orbit coupling, which is strong on Ru, and can change or remove the moments, and with them the order and any gap."]}, "run_times": {"this_property": ["HSE06 single point with band energies (14 atoms, 36 k-points, bands at 6 k-points, spin-polarised): 43 s on 16 vCPUs (Intel Xeon)."]}}